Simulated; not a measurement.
{"formula": "Sr2NbO3N", "space_group": "Cmcm", "property": "band gap under pressure", "method": {"name": "r²SCAN, from cells of slightly less and more volume with the shape and atoms relaxed, at 0 K", "program": "dft", "known_error": "In our tests of r²SCAN on nine mostly stiff crystals without moments, the gap's dE/d ln V was on average 1.0 eV from the measured one and its dE/dP 7 meV per GPa, though a soft crystal's error per GPa can be many times that."}, "caution": "Some of these results are doubtful; see the notes after them.", "structure": {"cell": {"a": 12.493, "b": 5.794, "c": 5.724}, "sites": [["Sr", "8g", 0.144, 0.2265, 0.25], ["Nb", "4c", 0, 0.7305, 0.25], ["O", "4a", 0, 0, 0], ["O", "8g", 0.1609, 0.7747, 0.25], ["N", "4b", 0, 0.5, 0]], "relaxed_in": "r²SCAN", "starting_structure": "a calculated one from the Open Quantum Materials Database"}, "values": {"gap_slope_with_pressure_meV_per_GPa": -3.4, "gap_slope_with_log_volume_eV": 0.45, "least_direct_gap_slope_with_log_volume_eV": 0.47, "hydrostatic_bulk_modulus_GPa": 133}, "ground_state": {"method": "r²SCAN", "program": "dft", "energy_above_hull_meV_per_atom": 0, "band_gap_eV": 0.97, "magnetic_order": "none"}, "notes_on_the_results": {"notes": ["With 2% less and more volume (steps of 0.02 in ln V), and the shape and atoms relaxed, the pressure changes by +2.80 and −2.50 GPa, which is a bulk modulus of 133 GPa. Each 1% of volume changes a by 0.28%, b by 0.38% and c by 0.34%.", "The r²SCAN gap changes by −8 meV when squeezed and by +10 meV when stretched, so dE/d ln V is 0.45 eV and dE/dP is −3.4 meV per GPa.", "The least direct gap changes by −9 meV when squeezed and by +10 meV when stretched, so its dE/d ln V is 0.47 eV and its dE/dP is −3.6 meV per GPa.", "A slope of under 1 eV in the volume is within the method's error, so even its sign is unsure.", "The remaining notes are on the crystal's structure and ground state.", "At its size, the gap in r²SCAN is typically 20 to 40% too narrow, by our tests, and can be under half the real one."]}, "run_times": {"this_property": ["r²SCAN relaxation in a fixed cell, 6 runs (14 atoms, 200 k-points): from 9 s (2 steps) to 16 s (4 steps) on 16 vCPUs (AMD EPYC), summing to 81 s.", "r²SCAN single point with band energies, 3 runs (14 atoms, 120 k-points, bands at 35 k-points): 18 s each on 4 vCPUs (AMD EPYC), summing to 54 s.", "Together these used 25 vCPU-minutes."]}}